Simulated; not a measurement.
{"formula": "Mg2NiWO6", "space_group": "P2_1/c", "property": "Bader charges", "method": {"name": "r²SCAN+U (U = 2.4 eV on Ni and 3 eV on W), with Bader's analysis of the density", "program": "our DFT code", "known_error": "In our tests on over 100 crystals, our DFT code's and VASP's mean charges of an element differed by 0.01 e in the median, and by about 0.3 e at most, in perchlorates, where our DFT code's match a calculation with all the electrons."}, "notes": ["A Bader charge is not an oxidation state: in a salt it's usually smaller, and in an alloy it also counts how the atoms share the space.", "Our own script averages the atoms' charges, and gives any maximum of the density on a bond between two like atoms of a non-metal or metalloid to those atoms.", "The values leave out spin–orbit coupling.", "The remaining notes are on the crystal's structure and ground state.", "In our tests on oxides of divalent Mn or Ni, the gap in r²SCAN with a U was mostly too narrow, by up to 1.8 eV.", "r²SCAN+U can choose the wrong magnetic order, or give one to a crystal that really has none."], "values": {"mean_charges_e": {"Mg": 1.77, "Ni": 1.37, "W": 3.2, "O": -1.35}, "mean_basin_volumes_Å3": {"Mg": 4.9, "Ni": 8.7, "W": 8.3, "O": 12.4}}, "structure": {"cell": {"a": 5.094, "b": 5.28, "c": 9.07, "beta": 123.79}, "sites": [["Mg", "4e", 0.2284, 0.0543, 0.7364], ["Ni", "2a", 0, 0, 0], ["W", "2d", 0.5, 0, 0.5], ["O", "4e", 0.131, 0.1765, 0.4452], ["O", "4e", 0.2504, 0.697, 0.4171], ["O", "4e", 0.3936, 0.0742, 0.2633]], "relaxed_in": "r²SCAN+U (U = 2.4 eV on Ni and 3 eV on W)", "starting_structure": "a calculated one from the Materials Project"}, "ground_state": {"method": "r²SCAN+U", "program": "our DFT code", "energy_above_hull_meV_per_atom": 85, "magnetic_order": "antiferromagnetic"}, "run_times": {"this_property": ["Our DFT code, r²SCAN+U single point with Bader charges (40 atoms, 96 k-points, spin-polarised): 1.7 min on 16 vCPUs (AMD EPYC)."]}}